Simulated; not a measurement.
{"formula": "KGaPu2Cl8", "space_group": "P2/m", "property": "band gap", "method": {"name": "HSE06, without phonons or spin–orbit coupling", "program": "dft", "known_error": "We have no test on such magnets, and in our tests on four magnetic dioxides of actinides HSE06 missed the measured gap by 0.3 eV on average."}, "notes": ["The least direct gap is taken within one spin.", "Spin–orbit coupling, which is left out, splits the 5f bands of plutonium, and may change this gap markedly.", "HSE06 with spin–orbit coupling isn't set up here for magnets.", "Coordinates of k are in the reciprocal axes of the conventional cell.", "The remaining notes are on the crystal's structure and ground state.", "A partly filled 5f shell has several states in r²SCAN, and a calculation can end in one that is up to 0.1 eV per atom above the lowest, with another gap and another ranking of the magnetic orders.", "r²SCAN puts the filled 5f levels of plutonium too high and the empty ones too low, so the real gap may be much wider than r²SCAN's, as it was by 1.5 to 2 eV in our tests of three dioxides. Spin–orbit coupling, which is left out, splits the 5f bands of plutonium, and may change the band gap markedly.", "r²SCAN+rVV10 can choose the wrong magnetic order, or give one to a crystal that really has none."], "caution": "Some of these results are doubtful; see the notes after them.", "values": {"band_gap_eV": 2.82, "gap_type": "indirect", "valence_top_at": "zone-boundary point k = (0.5, 0.5, 0)", "conduction_bottom_at": "zone-boundary point k = (0.5, 0, −0.5)", "least_direct_gap_eV": 2.88, "least_direct_gap_at": "zone-boundary point k = (0.5, 0, 0)", "band_gap_with_spin_orbit_eV": null}, "structure": {"cell": {"a": 7.153, "b": 9.522, "c": 4.734, "beta": 91.02}, "sites": [["K", "1a", 0, 0, 0], ["Ga", "1b", 0, 0.5, 0], ["Pu", "2l", 0.5, 0.2512, 0.5], ["Cl", "2m", 0.2769, 0, 0.5075], ["Cl", "2n", 0.2732, 0.5, 0.5063], ["Cl", "4o", 0.2737, 0.2529, 0.0017]], "relaxed_in": "r²SCAN+rVV10", "starting_structure": "a calculated one from the Alexandria database"}, "ground_state": {"method": "r²SCAN+rVV10", "program": "dft", "energy_above_hull_meV_per_atom": 80, "band_gap_eV": 0.78, "magnetic_order": "ferromagnetic", "kind_of_order_is_decided_in_this_method": false}, "notes_on_the_results": {"notes": ["Both edges belong to the majority spin.", "HSE06's state is the lower of two that were found with the d or f orbitals filled differently, by 3 meV per atom.", "The remaining notes are on the crystal's structure and ground state.", "The crystal's relaxation moved far from the starting structure.", "The ground state's moments on plutonium are the spins alone, without the orbital moments that spin–orbit coupling brings. The real moments on plutonium, and their order, may be quite different, or they may vanish.", "The magnetic order is undecided, since the lowest states are too close to rank with confidence.", "The gap depends on the order: in r²SCAN+rVV10 and on the same k-points, another state, with opposed spins and no net moment, has a gap that is 0.13 eV wider.", "The magnetic order is in doubt, since the runs that ranked the orders may have filled the orbitals differently."]}, "run_times": {"this_property": ["HSE06 single point with band energies, 2 runs (12 atoms, 24 k-points, bands at 5 k-points, spin-polarised): 3.8 to 8.4 min each on 16 vCPUs (Intel Xeon).", "PBEsol+U single point, 2 runs (12 atoms, 12 k-points, spin-polarised): 22 s to 2.5 min each on 4 vCPUs (Intel Xeon).", "PBEsol+U search for the lowest filling of the orbitals (12 atoms, 12 k-points, spin-polarised, light settings): 3.8 min on 4 vCPUs (Intel Xeon).", "Together these used 3.7 vCPU-hours."]}}